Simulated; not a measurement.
{"formula": "Cs2HoLuS4", "space_group": "P-3m1", "property": "refractive index and optical absorption", "method": {"name": "r²SCAN+rVV10 by independent particles, moved to HSE06's gap, without excitons, local fields, phonons or spin–orbit coupling", "program": "our DFT code", "known_error": "We have no test with 4f electrons held in the core, and in our tests on 54 other crystals with direct gaps over 1.2 eV, it missed the refractive index measured below the gap by 3% on average."}, "notes": ["The 4f electrons of Ho are held in the core, so every transition from or to them is missing, and the real crystal can absorb light below these onsets.", "The onsets share the error of HSE06's gap. In our tests on six semiconductors with 4f electrons in the core, HSE06's gap was narrower than the measured one, mostly an edge of absorption, by 0.35 eV on average and by up to 0.6.", "The remaining notes are on the crystal's structure and ground state.", "Ho is calculated as trivalent, with its 4f electrons held in the core, so their moment and levels are left out. Its PAW file is pslibrary's, regenerated with an added f projector that was set by agreement with VASP.", "The gap in r²SCAN+rVV10 is usually too narrow, but the 4f levels that are left out, above all Pr's and Tb's, can really lie inside a wide gap, and make the real one narrower still."], "structure": {"cell": {"a": 4.001, "c": 15.984}, "sites": [["Cs", "2d", "1/3", "2/3", 0.2513], ["Ho", "1a", 0, 0, 0], ["Lu", "1b", 0, 0, 0.5], ["S", "2d", "1/3", "2/3", 0.5893], ["S", "2d", "1/3", "2/3", 0.9079]], "relaxed_in": "r²SCAN+rVV10", "starting_structure": "a calculated one from the Open Quantum Materials Database"}, "values": {"refractive_index_at_long_wavelengths": 2.19, "electronic_permittivity": 4.8, "refractive_index_at_589_nm": 2.28, "refractive_index_at_589_nm_by_polarisation": {"across c": 2.3, "along c": 2.25}, "birefringence_at_long_wavelengths": 0.045, "birefringence_at_589_nm": 0.056, "abbe_number": 17, "onset_of_direct_absorption_at_1_per_μm_eV": 3.81, "onset_above_band_gap_eV": 0.77, "onset_of_direct_absorption_at_10_per_μm_eV": 3.95, "direct_absorption_at_589_nm_per_μm": 0, "efficiency_of_an_ideal_solar_cell_0.5_μm_thick_by_direct_absorption_percent": 0.2}, "ground_state": {"method": "r²SCAN+rVV10", "program": "our DFT code", "energy_above_hull_meV_per_atom": 1, "magnetic_order_without_4f_moments": "none"}, "notes_on_the_results": {"notes": ["Every transition is moved up by 0.66 eV, which makes the least direct gap 3.81 eV, as in HSE06. The band gap in HSE06 is 3.04 eV, and without phonons nothing is absorbed between the two.", "The transition across r²SCAN+rVV10's least direct gap, at M, is allowed: its Kane energy 2|p|²/m is 2.63 eV, as a mean over polarisations (2.3 across c and 3.3 along c). That is summed over the 2 transitions within about 0.03 eV of the lowest.", "Up to 11 eV, the mean ε₂, smoothed by 0.1 eV, has peaks of 5.3 at 4.9 eV, 8.3 at 7.3 eV and 7.7 at 8.2 eV.", "Sunlight (AM1.5G) offers 1.7 mA/cm² above the band gap of 3.04 eV, of which a film 500 nm thick on a mirror, with no reflection at its front, absorbs 0.1 by direct transitions. With only the radiative loss of a perfect absorber with that gap, a film's efficiency would be 0.2%. With so indirect a gap a real film also absorbs with a phonon's help, as silicon does, and could be far more efficient."]}, "run_times": {"this_property": ["Our DFT code, HSE06 single point (8 atoms, 72 k-points): 50 s on 16 vCPUs (Intel Xeon).", "Our DFT code, r²SCAN+rVV10 single point with independent-particle optics (8 atoms, 98 k-points, 89 bands, k·p interpolation between the k-points): 58 s on 4 vCPUs (Intel Xeon).", "Our DFT code, r²SCAN+rVV10 single point with independent-particle optics (8 atoms, 98 k-points, 1 k-point for the optics, 28 empty bands): 30 s on 4 vCPUs (Intel Xeon).", "Together these used 19 vCPU-minutes."]}}